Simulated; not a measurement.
{"formula": "MgZr3PdPt2Al2", "space_group": "Amm2", "property": "surface energy and work function", "of": {"face": "(0 1 1)", "terminations": ["Pt, with Zr at 0.48 Å, Zr at 1.62 Å, Pt at 2.12 Å and Al at 2.57 Å beneath it as cut", "Mg, with ZrAl at 1.56 Å beneath it as cut"]}, "method": {"name": "r²SCAN on a slab", "program": "dft", "known_error": "In our r²SCAN tests, work functions were 0.2 eV too low on average and up to 0.7 (37 faces of 16 crystals), and five elements' mean surface energies within 21% of measurement; compounds' are untested."}, "notes": ["The surface stress is rough: in our test on one face of a metal, it went from 0.8 to 1.9 N/m with the mesh and the thickness.", "The cut breaks 15.4 Mg–Zr (3.06 to 3.16 Å), 7.7 Mg–Pt (2.80 Å), 7.7 Zr–Al (3.15 Å), 7.7 Zr–Pt (2.84 Å), 3.8 Pt–Al (2.71 Å) and 3.8 Zr–Pd (3.03 Å) bonds per nm², for the two new faces together.", "The slab's two sides differ, so its energy and stress are their means, and any pair of numbers is in the order of the terminations.", "The slab is bare and stoichiometric. A learned potential (PET-OMat) chose its cut and starting positions, from which r²SCAN relaxed it, with its middle held. A reconstruction may have been missed, and no other thickness was tried.", "The values leave out spin–orbit coupling."], "structure": {"cell": {"a": 3.593, "b": 12.532, "c": 7.24}, "sites": [["Mg", "2a", 0, 0, 0], ["Zr", "2b", 0.5, 0, 0.3425], ["Zr", "4e", 0.5, 0.2057, 0.9554], ["Pd", "2b", 0.5, 0, 0.7342], ["Pt", "4d", 0, 0.1687, 0.2532], ["Al", "4d", 0, 0.1287, 0.6229]], "relaxed_in": "r²SCAN", "starting_structure": "a calculated one from the Open Quantum Materials Database", "slab": {"atoms": 18, "thickness_A": 12.5, "surface_cell": {"a": 3.59, "b": 7.24, "gamma": 90.0}}}, "values": {"mean_surface_energy_J_per_m2": 1.81, "work_function_eV": [4.41, 3.43], "mean_tensile_surface_stress_averaged_over_directions_N_per_m": 1.3, "outer_atoms_move_out_from_slab_middle_A": [{"Pt": -0.26}, {"Mg": 0.04}]}, "ground_state": {"method": "r²SCAN", "program": "dft", "energy_above_hull_meV_per_atom": 9, "magnetic_order": "none"}, "notes_on_the_results": {"notes": ["Another cut of this face gives 1.77 J/m², as the mean of its two sides."]}, "run_times": {"this_property": ["The learned potential PET-OMat, first guess at the structure, which DFT may not use (9 atoms): 10 s on 4 vCPUs (AMD EPYC).", "The learned potential PET-OMat, screening and relaxations of candidate slabs, 3 runs (at most 112 atoms): from 36 s (1 face) to 3.6 min (12 faces) on 16 vCPUs (AMD EPYC), summing to 4.9 min.", "r²SCAN relaxation in a fixed cell, 5 runs (cell with vacuum): from 25 s (18 atoms, 55 k-points, 6 steps) to 94 s (45 atoms, 25 k-points, 6 steps) on 16 vCPUs, summing to 4.0 min.", "r²SCAN single point, 9 runs: from 21 s (18 atoms, 128 k-points, cell with vacuum) to 4.3 min (45 atoms, 49 k-points, cell with vacuum) on 16 vCPUs, summing to 8.5 min.", "Together these used 4.6 vCPU-hours.", "These runs were for 5 cuts of its faces together."]}}